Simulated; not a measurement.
{"formula": "Tl3Bi2SbSe6", "space_group": "C2/m", "property": "spin–orbit splittings at the band edges", "method": {"name": "r²SCAN with spin–orbit coupling", "program": "dft", "known_error": "In our tests on 11 semiconductors with no atom heavier than tellurium, r²SCAN's split-off energies were typically 5% under the measured ones (in Carrier and Wei, arXiv:cond-mat/0403409), while its gaps are usually too narrow, and its spin splittings have had only one test against measurement (Sakano et al., arXiv:1205.3005)."}, "notes": ["The bands, and so the gap, were made self-consistent with spin–orbit coupling, with no atom moved.", "The crystal has an inversion, which with time reversal keeps every level twofold, so no band's spins are split.", "Coordinates of k are in the reciprocal axes of the conventional cell.", "The remaining notes are on the crystal's structure and ground state.", "The ground state's two gaps alone don't show whether spin–orbit coupling has inverted the bands.", "Without spin–orbit coupling, the gap in r²SCAN+rVV10 of a compound of Pb, Bi or Po can be far wider than the real one, as it is in PbTe and Bi₂Te₃."], "caution": "Some of these results are doubtful; see the notes after them.", "structure": {"cell": {"a": 7.31, "b": 12.656, "c": 7.915, "beta": 107.92}, "sites": [["Tl", "2a", 0, 0, 0], ["Tl", "4g", 0, 0.3308, 0], ["Bi", "4h", 0, 0.1664, 0.5], ["Sb", "2d", 0, 0.5, 0.5], ["Se", "4i", 0.2456, 0, 0.7187], ["Se", "8j", 0.2358, 0.3362, 0.7164]], "relaxed_in": "r²SCAN+rVV10", "starting_structure": "a calculated one from the Alexandria database"}, "values": {"r²SCAN_gap_without_the_coupling_eV": 0.19, "r²SCAN_gap_with_the_coupling_eV": 0.19, "valence_top_at": "near k = (0.03, 0.01, −0.01)", "conduction_bottom_at": "zone-boundary point k = (0.5, 0.5, −0.5)", "valence_spin_splitting_meV": 0, "valence_spin_splitting_coefficient_α_eV_Å": 0, "conduction_spin_splitting_meV": 0, "conduction_spin_splitting_coefficient_α_eV_Å": 0}, "ground_state": {"method": "r²SCAN+rVV10", "program": "dft", "energy_above_hull_meV_per_atom": 2, "magnetic_order": "none"}, "notes_on_the_results": {"notes": ["In so narrow a gap the coupling may have inverted the bands, which this calculation doesn't check.", "Without the coupling, neither edge is a threefold level that lies clear of the other bands, so no split-off energy is given."]}, "run_times": {"this_property": ["r²SCAN single point, 2 runs (12 atoms): 12 s (30 k-points) and 29 s (5×5×5 k-mesh) on 4 vCPUs (Intel Xeon).", "r²SCAN single point with band energies (12 atoms, 84 k-points, bands at 135 k-points): 30 s on 16 vCPUs (Intel Xeon).", "r²SCAN single point with band energies, 2 runs (12 atoms, 84 k-points): 19 s (bands at 5 k-points) and 33 s (bands at 20 k-points) on 4 vCPUs (Intel Xeon).", "r²SCAN+SOC single point with band energies (12 atoms, 45 k-points, with a search for the band edges over many further k-points): 14 s on 16 vCPUs (AMD EPYC).", "Together these used 18 vCPU-minutes."]}}